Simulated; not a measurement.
{"formula": "Na2Hf(OH)6", "space_group": "R-3", "property": "a calculation that gave no result", "of": {"calculation": "the study of a defect", "settings": {"put": "vacancy", "on": "Hf", "light": true}}, "method": {"name": "the study of a defect, for the crystal as relaxed in r²SCAN+rVV10", "program": "VASP 6.6.1"}, "notes": ["The remaining notes are on the crystal's structure and ground state.", "The gap in r²SCAN+rVV10 is typically 20 to 30% too narrow, by our tests."], "structure": {"cell": {"a": 5.913, "c": 14.005}, "sites": [["Na", "6c", 0, 0, 0.332], ["Hf", "3a", 0, 0, 0], ["O", "18f", 0.0037, 0.2966, 0.0819], ["H", "18f", -0.0266, 0.7034, 0.8499]], "relaxed_in": "r²SCAN+rVV10", "starting_structure": "a measured one from the Crystallography Open Database"}, "ground_state": {"method": "r²SCAN+rVV10", "program": "our DFT code", "energy_above_hull_meV_per_atom": 11, "magnetic_order": "none"}, "notes_on_the_results": {"notes": ["Its levels aren't settled, since at a charge of −2 and −4 a run didn't finish or didn't settle."]}, "run_times": {"this_calculation": ["Our DFT code, r²SCAN single point, 2 runs (15 atoms): 7 s (4×4×4 k-mesh) and 10 s (7×7×7 k-mesh) on 4 vCPUs (AMD EPYC).", "Our DFT code, r²SCAN single point with band energies, 3 runs (15 atoms, 4×4×4 k-mesh): from 6 s (bands at 33 k-points) to 12 s (bands at 81 k-points) on 4 vCPUs (AMD EPYC), summing to 24 s.", "Our DFT code, HSE06 single point with band energies (15 atoms, 50 k-points, bands at 2 k-points): 26 s on 16 vCPUs (AMD EPYC).", "Our DFT code, r²SCAN single point with band energies (15 atoms, 5×5×5 k-mesh, bands at 4 k-points): 8 s on 4 vCPUs (AMD EPYC).", "Our DFT code, r²SCAN DFPT Γ-point phonons, permittivity and Born charges with their ground state (15 atoms, 4×4×4 k-mesh, further k-points of its own for the field's response): 18 s on 16 vCPUs (AMD EPYC).", "pydefect, finite-size charge corrections, 6 runs: 2 to 3 s each on 4 vCPUs (Intel Xeon), summing to 13 s."]}}